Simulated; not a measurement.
{"formula": "GeO2", "space_group": "Pbcn", "property": "self-trapping of a carrier as a small polaron", "of": {"carrier": "electron"}, "method": {"name": "r²SCAN supercell at one k-point, searched from several distortions in PBEsol, with the carrier's self-interaction avoided by taking its energy from an orbital of the distorted, neutral cell and its forces from a run with a twentieth of it", "program": "VASP 6.6.1, with our DFT code for the permittivities", "known_error": "In 34 cases in oxides and halides, of which only three were free holes, it agreed with measurement on whether a carrier traps itself."}, "notes": ["A starting distortion around a single atom was calculated for Ge, and for no other element.", "The remaining notes are on the crystal's structure and ground state.", "The gap in r²SCAN is typically 20 to 30% too narrow, by our tests."], "structure": {"cell": {"a": 4.31, "b": 5.326, "c": 4.771}, "sites": [["Ge", "4c", 0, 0.1578, 0.25], ["O", "8d", 0.2319, 0.1133, 0.5794]], "relaxed_in": "r²SCAN", "starting_structure": "a calculated one from the Materials Project"}, "values": {"trapping_energy_eV": 0.0}, "ground_state": {"method": "r²SCAN", "program": "our DFT code", "energy_above_hull_meV_per_atom": 36, "magnetic_order": "none"}, "notes_on_the_results": {"notes": ["The supercell has 96 atoms, and its images lie 10.1 Å apart. In that cell, at one mean-value k-point, away from Γ, VASP relaxed two starting distortions with PBEsol, in which none bound the electron, and then the likeliest of them with r²SCAN. In r²SCAN, at that k-point, the undistorted cell's lowest empty orbital is 55% on Ge and 45% on O, counting only what lies within spheres about the atoms, which would miss much of it if it is s-like.", "No self-trapped electron was found. From the likeliest starting structure it spread too far to count as localised in both functionals, even when the forces that it exerts on the atoms were artificially increased. So the trapping energy is given as 0. A large polaron, wider than the cell, isn't ruled out.", "The remaining notes are on the crystal's structure and ground state.", "The crystal lies 36 meV per atom above another structure of this formula, one from the Materials Project in space group P4_2/mnm."]}, "run_times": {"this_property": ["Our DFT code, r²SCAN single point (12 atoms, 96 k-points): 5 s on 4 vCPUs (AMD EPYC).", "Our DFT code, r²SCAN DFPT Γ-point phonons, permittivity and Born charges with their ground state (12 atoms, 150 k-points, further k-points of its own for the field's response): 25 s on 16 vCPUs (AMD EPYC).", "pydefect, finite-size charge corrections: 3 s on 4 vCPUs (AMD EPYC)."]}}